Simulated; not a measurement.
{"formula": "CaMgSi2O6", "space_group": "C2/c", "property": "point defect", "of": {"defect": "Pr on Ca's site"}, "method": {"name": "HSE06 supercell at one k-point, with the atoms held where r²SCAN left them after a search in PBEsol, and corrected for its size, with the 4f electrons of Pr held in the core, as many as Pr³⁺ has", "program": "VASP 6.6.1, with our DFT code for the band gap and the permittivities, and pydefect 0.10.1 for the correction", "known_error": "This sort of defect wasn't checked systematically, but donors' levels deeper than 0.1 eV were 0.3 eV from measured ones on average, and anion vacancies' 0.5 eV; any level at which the 4f shell of Pr gains or loses an electron is missing, and so is any charge that needs one."}, "notes": ["Charges from +1 to −3 were calculated, in a supercell of 80 atoms whose images lie 9.8 Å apart. There, at one mean-value k-point, away from Γ, VASP relaxed 20 defect structures with PBEsol, and then, with r²SCAN, the best at each charge that the defect held. A relaxation stops, often at its first step in the second functional, once it is predicted to gain under 4 meV more in the first or 8 meV in the second, and that gain is counted. One that runs out of steps may have up to 50 meV left. The size correction (after Kumagai and Oba) uses a static permittivity of 7.3 to 9.5 by axis.", "Only the nearest neighbours are listed, so longer bonds may be left out.", "The remaining notes are on the crystal's structure and ground state.", "The gap in r²SCAN is typically 20 to 30% too narrow, by our tests."], "caution": "Some of these results are doubtful; see the notes after them.", "structure": {"cell": {"a": 9.759, "b": 8.907, "c": 5.26, "beta": 105.98}, "sites": [["Ca", "4e", 0, 0.1993, 0.25], ["Mg", "4e", 0, 0.5913, 0.25], ["Si", "8f", 0.2136, 0.0935, 0.7691], ["O", "8f", 0.1157, 0.4123, 0.1425], ["O", "8f", 0.1382, 0.2505, 0.6798], ["O", "8f", 0.1494, 0.0174, 0.0028]], "relaxed_in": "r²SCAN", "starting_structure": "a measured one from the Crystallography Open Database"}, "values": {"host_band_gap_eV": 7.01, "stable_charges": null, "transition_levels": [{"charges": "+1/-2", "above_valence_band_eV": null, "below_conduction_band_eV": null}, {"charges": "-2/-3", "above_valence_band_eV": 6.94, "below_conduction_band_eV": 0.07}]}, "ground_state": {"method": "r²SCAN", "program": "our DFT code", "energy_above_hull_meV_per_atom": 0, "magnetic_order": "none"}, "notes_on_the_results": {"notes": ["VASP then ran HSE06 on five of the defect's structures and on the perfect cell, with the atoms held. Those are the states that were stable in r²SCAN or might become so, and the hybrid hasn't tested any other charge. The valence-band top is the perfect cell's highest level, moved by r²SCAN's step from its k-point to the true top, and the gap of 7.0 eV is HSE06's by our DFT code.", "The study in r²SCAN has these doubts. At a charge of 0 the electron settles deeply on Pr, whose empty d levels r²SCAN may put far too low, so that charge's energy and levels aren't settled. The closed shell at a charge of −1 came out unstable beside a stable open one, from whose structure it wasn't started. So a lower form or spin of it may have been missed, and its energy and levels aren't settled. Whether a charge more negative than 0 is stable isn't known, since that turns on an energy that this method can't give. The hybrid ran only on its structures, so a level beside a charge of −1 isn't settled here either.", "As the Fermi level rises through the gap, the defect's charge seems to go from +1 to −2, then −3. (+1/−2) isn't settled, and came out 6.26 eV above the valence-band top and 0.75 eV below the conduction-band bottom. It takes more than one electron at once (negative U), and there the charge 0 lies 0.13 eV higher and −1 lies 0.24 eV higher. (−2/−3) lies 6.94 eV above the valence-band top and 0.07 eV below the conduction-band bottom.", "Counting from the valence-band top, the study from r²SCAN's energies, in the same gap, has (+1/0) at 5.63 eV; (0/−2) unsettled at 6.58 eV; (−2/−3) at 6.96 eV. That study's energy at a charge of 0 isn't plain r²SCAN's, whose self-interaction tends to spread a carrier. The trapped electron's energy is taken from its orbital, as calculated in the same structure without that carrier. Not all of that study's levels are settled.", "At a charge of +1, it has 8 O at 2.37 to 2.70 Å, where Ca had 8 O at 2.34 to 2.74 Å. At a charge of −2, with one unpaired electron and 56% of the atoms' spin on one Pr, it has 8 O at 2.37 to 2.88 Å, where Ca had 8 O at 2.34 to 2.74 Å, and one Si atom has moved 0.9 Å off its site. At a charge of −3, it has 7 O at 2.35 to 2.66 Å, where Ca had 8 O at 2.34 to 2.74 Å (of which 1 O is now 2.97 Å away), and one O atom has moved 1.0 Å away from the defect's site.", "With self-interaction taken out, the study in r²SCAN traps an electron 1.38 eV from the conduction-band bottom, at a charge of 0. Methods can differ by half an eV or more on such a carrier, even on one structure.", "At a charge of −3 at least one starting structure didn't settle, or rearranged the whole cell, and is left out. The 4f electrons of Pr are held in the core, so any band edge, level or trapping that they would bring is left out. That near the conduction-band bottom, and at so high a charge, (−2/−3) may not lie in the gap at all, given the error of the correction for the cell's size.", "HSE06 often makes so wide a gap too narrow, by a few tenths of an eV or, in the widest, by over 2 eV, so levels may lie further from one edge or both than is given, and one just inside the true gap may be missed.", "The remaining notes are on the crystal's structure and ground state.", "Learned potentials relaxed some other structures of this formula and put them higher, and DFT didn't calculate them, so one may still be lower."]}, "run_times": {"this_property": ["Our DFT code, r²SCAN single point (20 atoms, 45 k-points): 6 s on 4 vCPUs (AMD EPYC).", "Our DFT code, HSE06 single point (20 atoms, 30 k-points): 35 s on 16 vCPUs (AMD EPYC).", "Our DFT code, r²SCAN single point with band energies (20 atoms, 90 k-points, bands at 4 k-points): 21 s on 4 vCPUs (AMD EPYC).", "Our DFT code, r²SCAN DFPT Γ-point phonons, permittivity and Born charges with their ground state (20 atoms, 45 k-points, further k-points of its own for the field's response): 82 s on 16 vCPUs (Intel Xeon).", "pydefect, finite-size charge corrections, 31 runs: 2 to 4 s each on 4 vCPUs (AMD EPYC), summing to 87 s.", "Its runs, timed or not, include those on the perfect crystal, and the semilocal search for the defect's structures."]}}